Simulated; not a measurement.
{"formula": "La2Pt4GaSn3", "space_group": "P-4m2", "property": "plasma frequency and Fermi velocity", "method": {"name": "r²SCAN", "program": "The DFT code and BoltzTraP2 26.3.1", "known_error": "In our tests on 28 metals, its plasma frequencies missed the measured ones by 13% in the median and were mostly too high, most of all in the magnets Fe and FeSn, at 1.7 and 2.6 times the measured."}, "notes": ["BoltzTraP2 interpolated the bands from 1470 irreducible k-points. The sums over the Fermi surface are at 300 K, without spin–orbit coupling. The plasma frequency is Drude's, unscreened. All electrons are taken to have one mean free path λ, which isn't calculated. Correlations that make electrons heavier are left out."], "structure": {"cell": {"a": 4.561, "c": 10.577}, "sites": [["La", "2g", 0, 0.5, 0.2541], ["Pt", "1a", 0, 0, 0], ["Pt", "1b", 0.5, 0.5, 0], ["Pt", "2g", 0, 0.5, 0.6227], ["Ga", "1c", 0.5, 0.5, 0.5], ["Sn", "1d", 0, 0, 0.5], ["Sn", "2g", 0, 0.5, 0.8695]], "relaxed_in": "r²SCAN", "starting_structure": "a calculated one from the Alexandria database"}, "values": {"plasma_frequency_eV": 4.11, "rms_fermi_velocity_1e5_m_per_s": 5.27, "resistivity_times_mean_free_path_1e-16_ohm_m2": 16.2, "lowest_plasma_frequency_eV": 2.22, "highest_plasma_frequency_eV": 4.78, "resistivity_times_mean_free_path_along_best_axis_1e-16_ohm_m2": 12.1, "resistivity_times_mean_free_path_along_worst_axis_1e-16_ohm_m2": 51.2}, "ground_state": {"method": "r²SCAN", "program": "dft", "energy_above_hull_meV_per_atom": 21, "magnetic_order": "none"}, "notes_on_the_results": {"notes": ["The plasma frequency is 4.78 eV in the ab plane and 2.22 along c, with a root mean square of 4.11. On their own k-mesh, these sums have 0.51 states per eV and atom at the Fermi level.", "The resistivity times λ is 12.1 × 10⁻¹⁶ Ω m² in the ab plane and 51.2 along c, with a harmonic mean of 16.2."]}, "run_times": {"this_property": ["r²SCAN single point with band energies (10 atoms, 196 k-points, bands at 40 k-points): 27 s on 4 vCPUs (AMD EPYC).", "r²SCAN single point with band energies, 9 runs (10 atoms, 196 k-points): from 15 s (bands at 105 k-points) to 58 s (bands at 735 k-points) on 16 vCPUs (AMD EPYC), summing to 5.5 min.", "BoltzTraP2, band interpolation and Boltzmann transport, 5 runs (10 atoms, 7 bands): from 4 s (40 irreducible k-points) to 15 s (1,470 irreducible k-points) on 4 vCPUs (Intel Xeon), summing to 33 s.", "Together these used 91 vCPU-minutes."]}}